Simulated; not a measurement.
{"formula": "SrAu2P4", "space_group": "Fddd", "property": "Seebeck coefficient against doping and temperature", "of": {"carriers": "electrons"}, "method": {"name": "Boltzmann equation at a constant relaxation time, on HSE06's bands with spin–orbit coupling, as our own script fitted them to its levels and r²SCAN's", "program": "The DFT code and BoltzTraP2 26.3.1", "known_error": "In our tests on 16 doped crystals with gaps under 1 eV in r²SCAN, it missed 66 measured coefficients by 20 μV/K in the median, and nine in ten by under 70. Our checks add no k-points between the lines that a note describes, so a value can occasionally be off by several times what they show, above all where many bands cross near an edge, as in a supercell."}, "notes": ["Each mass is that of one parabolic band with as many electrons and the same conductivity or Seebeck coefficient. Those are of the electrons alone, and count the undoped crystal's own among them.", "The values without an axis are for grains of all orientations side by side.", "While one sign of carrier conducts, the coefficient depends on how the relaxation time changes with energy, and not on its length. The second set of values has scattering in proportion to the density of states, which in doped crystals missed measurements by more, nearly always falling short, and sometimes had the wrong sign.", "Doping only moves the Fermi level in the static crystal's bands, which is crude at 10²¹ per cm³. Phonon drag and polarons are left out, and whether the crystal can be so doped or so heated isn't calculated."], "caution": "Some of these results are doubtful; see the notes after them.", "values": {"net_doping_per_cm3": [1e+18, 1e+19, 1e+20, 1e+21], "seebeck_coefficient_microvolt_per_K": {"300 K": [-453, -262, -127, -42], "600 K": [-122, -382, -226, -77], "900 K": [60, -117, -268, -105]}, "seebeck_coefficient_with_scattering_by_density_of_states_microvolt_per_K": {"300 K": [-385, -193, -38, -31], "600 K": [-127, -280, -120, -46], "900 K": [128, -20, -171, -63]}, "seebeck_coefficient_by_axis_microvolt_per_K": {"a": {"300 K": [-454, -262, -117, -40], "600 K": [-74, -367, -212, -79], "900 K": [106, -69, -258, -111]}, "b": {"300 K": [-457, -268, -155, -46], "600 K": [-97, -412, -258, -79], "900 K": [57, -126, -287, -104]}, "c": {"300 K": [-440, -249, -106, -30], "600 K": [-521, -369, -195, -55], "900 K": [-442, -402, -247, -83]}}, "conductivity_over_relaxation_time_1e18_per_ohm_m_s": {"300 K": [0.07, 0.69, 6.1, 48], "600 K": [0.15, 0.6, 5.5, 44], "900 K": [1.1, 1.2, 5.0, 41]}, "conductivity_over_relaxation_time_by_axis_1e18_per_ohm_m_s": {"a": {"300 K": [0.12, 1.2, 10, 63], "600 K": [0.26, 0.95, 8.5, 60], "900 K": [1.9, 1.9, 7.4, 57]}, "b": {"300 K": [0.058, 0.57, 5.2, 67], "600 K": [0.16, 0.59, 5.8, 61], "900 K": [1.3, 1.3, 5.9, 54]}, "c": {"300 K": [0.035, 0.34, 2.7, 14], "600 K": [0.041, 0.24, 2.1, 13], "900 K": [0.17, 0.27, 1.7, 11]}}, "undoped_seebeck_coefficient_microvolt_per_K": {"300 K": 152, "600 K": 101, "900 K": 81}, "undoped_seebeck_coefficient_with_scattering_by_density_of_states_microvolt_per_K": {"300 K": -250, "600 K": 61, "900 K": 144}, "undoped_seebeck_coefficient_by_axis_microvolt_per_K": {"a": {"300 K": 201, "600 K": 146, "900 K": 125}, "b": {"300 K": 297, "600 K": 133, "900 K": 78}, "c": {"300 K": -897, "600 K": -559, "900 K": -447}}, "undoped_conductivity_over_relaxation_time_1e18_per_ohm_m_s": {"300 K": 0.00077, "600 K": 0.15, "900 K": 1.1}, "undoped_conductivity_over_relaxation_time_by_axis_1e18_per_ohm_m_s": {"a": {"300 K": 0.0014, "600 K": 0.27, "900 K": 2.0}, "b": {"300 K": 0.00077, "600 K": 0.17, "900 K": 1.3}, "c": {"300 K": 0.00017, "600 K": 0.026, "900 K": 0.16}}, "undoped_carriers_of_each_sign_per_cm3": {"300 K": 4800000000000000.0, "600 K": 1.1e+18, "900 K": 8.6e+18}, "fermi_level_above_the_conduction_band_bottom_eV": {"300 K": [-0.07, 0.0, 0.09, 0.27], "600 K": [-0.18, -0.09, 0.05, 0.26], "900 K": [-0.21, -0.17, -0.01, 0.24]}, "conductivity_mass_in_electron_masses": {"300 K": [0.4, 0.41, 0.47, 0.59], "600 K": [0.48, 0.49, 0.51, 0.63], "900 K": [0.56, 0.56, 0.57, 0.69]}, "seebeck_mass_in_electron_masses": {"300 K": [0.73, 0.75, 1.0, 1.4], "600 K": [1.1, 1.1, 1.3, 1.3], "900 K": [1.3, 1.3, 1.3, 1.3]}, "highest_power_factor_over_relaxation_time_1e10_W_per_m_K2_s": {"300 K": 18, "600 K": 38, "900 K": 55}, "doping_at_that_power_factor_per_cm3": {"300 K": 4e+20, "600 K": 4e+20, "900 K": 5e+20}, "seebeck_coefficient_at_that_power_factor_microvolt_per_K": {"300 K": -90, "600 K": -142, "900 K": -162}, "with_a_coefficient_of_at_least_100_microvolt_per_K": {"highest_power_factor_over_relaxation_time_1e10_W_per_m_K2_s": {"300 K": 17}, "doping_at_that_power_factor_per_cm3": {"300 K": 3e+20}, "seebeck_coefficient_at_that_power_factor_microvolt_per_K": {"300 K": -100}}, "gap_of_these_bands_eV": 0.45}, "structure": {"origin_choice": 2, "cell": {"a": 6.182, "b": 9.184, "c": 21.999}, "sites": [["Sr", "8a", 0.125, 0.125, 0.125], ["Au", "16g", 0.125, 0.125, 0.2949], ["P", "32h", 0.0551, 0.014, 0.5476]], "relaxed_in": "r²SCAN", "starting_structure": "a calculated one, made by putting other elements into a structure from the Materials Project or the Crystallography Open Database and relaxing it with the learned potential PET-OMat"}, "ground_state": {"method": "r²SCAN", "program": "dft", "energy_above_hull_meV_per_atom": 22, "magnetic_order": "none"}, "notes_on_the_results": {"notes": ["The bands are r²SCAN's, corrected by a fit to HSE06's own levels at 36 k-points. Near the edges the fit misses a point that is left out of it by about 6 meV, on average.", "The bands have a gap of 0.45 eV, against a gap of 0.22 eV in r²SCAN with spin–orbit coupling. HSE06 was made self-consistent on a thin k-mesh, which can widen a narrow gap by about 0.05 eV.", "Within 0.3 eV of their bottom, the conduction bands have minima at a point near k = (0.71, 0.01, 0.01) (2 valleys), at a point near k = (0.04, 0.68, 0.01) (2 valleys, 0.14 eV higher) and at a point near k = (0, 0.33, 0) (2 valleys, 0.16 eV higher). Here k is in the reciprocal axes of the conventional cell. Valleys with a barrier of under 15 meV between them count as one. Where two bands cross, the interpolation can make the crossing look like a valley.", "The sums count the calculated bands' states within 1.2 eV of the band edges, with BoltzTraP2's limit on the Fermi function's argument (fd._FD_XMAX) set to 60. For the second set, our script finds the mean squared velocity at each energy in bins of 0.005 meV, on up to eight randomly shifted k-meshes.", "BoltzTraP2 interpolated the bands from 796 k-points that symmetry leaves distinct, and misses further points near the edges by about 1 meV. The crystal's lattice planes lie up to 11.0 Å apart, so each k-point near a band edge was put on a line of 12 across the zone, at right angles to those planes. As a check, the sums were repeated with lines of half as many, and with a Fourier series that is smoother from one line to the next, each time with other random shifts. That changes the given tables of Seebeck coefficients and conductivities by 2% or less, with a coefficient's size taken as at least 86 μV/K and at most 500.", "The undoped crystal's own electrons and holes change the coefficient by 10 μV/K or more up to 10¹⁹ per cm³ at 600 K and up to 10²⁰ at 900 K, and the second set's often at heavier doping and lower temperature too. Those values, of which some even have their sign reversed, hang on the gap, and on giving electrons and holes the same relaxation time.", "The undoped values hang on the gap, and the coefficient above all on the assumption that electrons and holes have the same relaxation time. At 300 K the two sets disagree even in its sign, so the bands alone don't settle it. At 300 K they hold only for a perfect crystal, since a real one's defects can outnumber so few carriers.", "The highest power factor is sought among the dopings of 10¹⁷ to 10²¹ per cm³ that give the coefficient the carriers' own sign, and leave the Fermi level within 0.5 eV of the gap. At 300 K its coefficient is under 100 μV/K in size, so the carriers' own conduction of heat would leave a poor thermoelectric.", "The remaining notes are on the crystal's structure and ground state.", "In r²SCAN, a gap as narrow as this crystal's is often half the real one, or less."]}, "run_times": {"this_property": ["r²SCAN+SOC single point with band energies, 9 runs (14 atoms, 64 k-points): from 11 s (bands at 6 k-points) to 49 s (bands at 108 k-points) on 16 vCPUs, summing to 5.1 min.", "Gaussian-process model of a hybrid's correction to the bands, 3 runs: 1 to 2 s each on 4 vCPUs (Intel Xeon), summing to 4 s.", "HSE06+SOC single point with band energies, 2 runs (14 atoms, 15 k-points, light settings): 1.9 min (bands at 12 k-points) and 2.1 min (bands at 18 k-points) on 16 vCPUs.", "r²SCAN+SOC single point with band energies, 3 runs (14 atoms, 64 k-points): from 91 s (bands at 99 k-points) to 2.9 min (bands at 98 k-points) on 16 vCPUs (Intel Xeon), summing to 6.6 min.", "BoltzTraP2, band interpolation and Boltzmann transport, 3 runs (14 atoms, 6 bands): from 15 s to 29 s (both of those: 796 irreducible k-points) on 4 vCPUs (AMD EPYC), summing to 67 s.", "BoltzTraP2, band interpolation and search for valleys (14 atoms, 6 bands, 506 irreducible k-points): 13 s on 4 vCPUs (AMD EPYC).", "Together these used 4.3 vCPU-hours."]}}